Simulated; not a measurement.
{"formula": "La2CoZnIn", "space_group": "P4/mmm", "property": "electric field gradients and quadrupole couplings", "method": {"name": "r²SCAN", "program": "dft", "known_error": "In our tests on 74 crystals, 83 quadrupole couplings of various elements lay typically 10% from the measured ones, and within 25% four times in five, though small ones can be far off."}, "notes": ["The gradients are for atoms at rest. Vzz is the tensor's principal value of largest size. A coupling is the size of eQVzz/h, for the isotope's tabulated quadrupole moment Q (Stone, IAEA, INDC(NDS)-0833, 2021).", "Spin–orbit coupling is left out, which can move the gradients at and beside In. In our tests it moved some heavy elements' by next to nothing, and Bi's in Bi₂Se₃ by over half.", "The remaining notes are on the crystal's structure and ground state.", "r²SCAN puts the magnetic metals Cr, Fe and Co too low in energy beside many of their compounds, so one that has been made can seem unstable, most of all where that element is among its competing phases."], "caution": "Some of these results are doubtful; see the notes after them.", "structure": {"cell": {"a": 5.185, "c": 4.761}, "sites": [["La", "2e", 0, 0.5, 0.5], ["Co", "1b", 0, 0, 0.5], ["Zn", "1a", 0, 0, 0], ["In", "1c", 0.5, 0.5, 0]], "relaxed_in": "r²SCAN", "starting_structure": "a calculated one from the Alexandria database"}, "values": {"sites": {"La": {"Vzz_1e21_V_per_m2": 15.4, "asymmetry": 0.58, "isotope": "139La", "quadrupole_coupling_size_MHz": 76.9, "highest_NQR_line_MHz": 15.9}, "Co": {"Vzz_1e21_V_per_m2": -15.4, "asymmetry": 0.0, "isotope": "59Co", "quadrupole_coupling_size_MHz": 156, "highest_NQR_line_MHz": 33.5}, "Zn": {"Vzz_1e21_V_per_m2": -14.0, "asymmetry": 0.0, "isotope": "67Zn", "quadrupole_coupling_size_MHz": 41.4, "highest_NQR_line_MHz": 12.4}, "In": {"Vzz_1e21_V_per_m2": -15.9, "asymmetry": 0.0, "Vzz_axis": "along c", "isotope": "115In", "quadrupole_coupling_size_MHz": 297, "highest_NQR_line_MHz": 49.5}}}, "ground_state": {"method": "r²SCAN", "program": "dft", "energy_above_hull_meV_per_atom": 147, "magnetic_order": "none"}, "notes_on_the_results": {"notes": ["By Löwdin's projections, In's p orbital along the axis of Vzz holds 0.86 electrons, and the two across it 0.74 each on average. These counts move charge from anions to cations, so they compare only between sites with like neighbours, and to about 0.03 electron. In our tests an imbalance of under 0.2 electron followed the gradient poorly.", "At La, Co and Zn, a coarser mesh of k-points may change the gradient by up to a quarter, or by 0.04 × 10²¹ V/m² where it is small."]}, "run_times": {"this_property": ["r²SCAN single point with electric field gradients, 2 runs (5 atoms): 21 s (1,458 k-points) and 33 s (2,904 k-points) on 4 vCPUs (AMD EPYC).", "r²SCAN single point (5 atoms, 686 k-points): 16 s on 4 vCPUs (AMD EPYC).", "Together these used 4.7 vCPU-minutes."]}}